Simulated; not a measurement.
{"step": "Hf(HN(CH3)2)(N(CH3)2)2CpN* → Hf(N(CH3)2)2CpN* + HN(CH3)2*", "abbreviations": {"Cp": "cyclopentadienyl, C5H5"}, "face": "HfN(100)", "about": "Part of a network of reactions for the thermal atomic layer deposition of HfN on itself. The slab was cut from the crystal at rev-vdW-DF2's lattice (a = 4.529 Å), and is 6.9 Å thick, with its lowest 50% of atoms held and Hf and N outermost. In rev-vdW-DF2 it had the lowest surface energy of 6 endings with the film's own formula, of 6 low-index faces that aren't polar, each in its smallest cell. In rev-vdW-DF2's tests of this slab with Cl, CO and an adatom, a finer k-mesh than the energies' moved an energy of adsorption by up to 0.02 eV (1.1%), a wider cell (where the site was the same) by 0.01 eV (0.6%), and more held layers by 0.07 eV (3.0%), where the percentages are of those energies' mean size. Its low work function can bring the program's warning of density in the vacuum, but 7.5 Å more vacuum moved the energies of NH₃, NH₂ and Br by at most 0.001 eV (0.1% of their binding). Vibrations are taken on a rigid slab, so by the reduced mass the stretch of a bond to one of its N, other than H's, can be a quarter or more too low.", "method": "Plane-wave PAW DFT in our DFT code. rev-vdW-DF2 made the structures and vibrations, from starts that learned potentials proposed, and r²SCAN+rVV10, optB88-vdW and RPBE are single points on those structures. optB88-vdW is close kin to rev-vdW-DF2, so their agreement shows little, and RPBE has no dispersion, so it binds large fragments too weakly. A star marks what is adsorbed. Each fragment is alone in its cell on a clean face, where a film that grows is crowded and rough. Energies are electronic, with no zero-point energy unless they say so. The slab is Hf60N60, with its lowest 60 atoms held, in a cell of 1.54 nm² by 27.5 Å, with a dipole correction. Its k-mesh is 2×2 shifted for structures and 3×3 shifted for energies, which are extrapolated from a Gaussian smearing of 0.2 eV. Each energy had a search for lower electronic states. rev-vdW-DF2's also tested for a magnet, and the other methods have spin only where it found one. Wavenumbers are with the slab held still, so by the reduced mass the stretch of a bond to one of its atoms is too low, by up to about half where that atom is much the lighter. Reactants and products are each at their lowest found, and apart, from runs that aren't among those timed here. Atoms count as bonded within 1.22 times the sum of their covalent radii plus 0.1 Å, and hollows of different stacking aren't told apart.", "search": "The learned potential PET-MAD began 18 scans and 40 guesses with the bonds half made, and refined the lowest, which it also tried at 24 other places. Another learned potential climbed from 32 copies of the lowest tops. A second search began from a low pose of Hf(HN(CH3)2)(N(CH3)2)2CpN* that DFT had relaxed, and DFT also tried pulling that apart. DFT tried 3 of the lowest paths, and a lower one may exist. Moves between sites and conformers are taken to be faster than the step. One calculator jumped between all these structures, which is the likely cause of any warning on its trajectory's energy.", "known_errors": ["Against 15 barriers of small molecules on Ru, Rh, Ir and NiAl, derived from measurements (three are those of functionals that match molecular beams, one of them RPBE), the mean absolute error was 0.41 eV (46% of the mean size) in rev-vdW-DF2, 0.50 (55%) in r²SCAN+rVV10, 0.35 (39%) in optB88-vdW and 0.16 (18%) in RPBE. On average rev-vdW-DF2 put the 7 from the gas 0.56 eV (77%) too low, the 5 splittings on the surface 0.29 eV (31%) too low and the 3 recombinations 0.28 eV (22%) too high. In rev-vdW-DF2, 29 differences between them of over 0.2 eV (0.87 on average) were 58% off, and 86% had the right sign. So rev-vdW-DF2 missed our pass mark (0.2 eV and 25%, with differences under 50% off and 85% right in sign). RPBE met it. Trends between faces are barely tested. No measured case had a halogen, a precursor or a large ligand, or was on Mo or a silicide.", "In all 26 whole reactions that were checked against tabulated enthalpies (of metal halides, carbonyls and RuO₄), all four methods put the way from the gaseous precursor to the film too far uphill, by a mean 1.6 to 1.9 eV a molecule (47% to 57% of the mean size). Their spread doesn't show this error, and how it's shared among the steps is unknown.", "A random 162 steps were searched again on PET-MAD alone, about three times as hard and from another seed. In rev-vdW-DF2 its top was over 0.1 eV lower (about 14% of a typical barrier) in 24, and that much higher in 11. Only 10 of the lower ones were converged saddles that lead to the products, and those were at most 0.5 eV lower.", "As a test of the program alone, VASP made r²SCAN+rVV10 single points on the same structures for 1099 steps of smaller fragments without spin. Its barriers differed from our DFT code's by a mean 0.004 eV (0.6% of their mean size), and by at most 0.03."], "outcome": "The top is a saddle that was converged on DFT's forces, with a negative curvature along its mode. DFT relaxations from its two sides gave the structures before and after it. Those could stop at 0.05 eV/Å, so either may be a shelf and no true minimum.", "top_above_the_reactants_eV": {"r²SCAN+rVV10": 1.2, "optB88-vdW": 1.02, "RPBE": 0.07}, "reaction_energy_eV": {"rev-vdW-DF2": -0.38, "r²SCAN+rVV10": -0.4, "optB88-vdW": -0.37, "RPBE": -0.46, "range": "0.09 eV, 22% of their mean size (0.03 eV without RPBE)", "signs": "agree"}, "rates": {"about": "By transition-state theory, at kT/h over the highest in free energy of the top and the two sides, with no tunnelling, diffusion or count of equivalent paths. Where two fragments meet, a constant is per site, and is to be multiplied by both coverages. The adsorbate's atoms vibrate harmonically on a rigid slab, with imaginary modes and those under 50 cm⁻¹ raised to that, which understates the entropy of what is loosely bound.", "°C": [200, 300, 400], "forward": {"rev-vdW-DF2_zero_point_change_to_the_top_eV": -0.04, "rev-vdW-DF2_prefactor_over_the_top_at_300_°C_per_s": "2.4e+14", "log10_rate_constant_per_s": {"rev-vdW-DF2": [3.7, 5.6, 7.0], "r²SCAN+rVV10": [2.0, 4.2, 5.8], "optB88-vdW": [3.8, 5.7, 7.1], "RPBE": [13.0, 13.1, 13.1], "range": [11.0, 8.9, 7.3], "range_without_RPBE": [1.8, 1.5, 1.3]}}, "backward": {"rev-vdW-DF2_zero_point_change_to_the_top_eV": -0.07, "rev-vdW-DF2_prefactor_over_the_top_at_300_°C_per_s": "1.5e+14", "log10_rate_constant_per_s": {"rev-vdW-DF2": [-0.2, 2.4, 4.2], "r²SCAN+rVV10": [-2.1, 0.8, 2.9], "optB88-vdW": [0.1, 2.6, 4.4], "RPBE": [8.2, 9.1, 9.8], "range": [10.3, 8.3, 6.9], "range_without_RPBE": [2.2, 1.8, 1.5]}}}, "in_rev-vdW-DF2": {"apart": {"Hf(HN(CH3)2)(N(CH3)2)2CpN*": "Hf to 4 Hf and 1 N; N to 1 Hf (×3); C to 1 Hf", "Hf(N(CH3)2)2CpN*": "Hf to 4 Hf and 1 N; N to 1 Hf (×3)", "HN(CH3)2*": "N to 1 Hf"}, "along_the_path": {"before": {"eV_against_the_top_on_the_structures_mesh": -0.09, "parting_Hf1–N6_Å": 2.54, "bonded": "Hf to 1 Hf; N to 1 Hf (×2)"}, "top": {"eV_against_the_top_on_the_structures_mesh": 0.0, "parting_Hf1–N6_Å": 3.12, "bonded": "Hf to 1 Hf; N to 1 Hf (×2)"}, "after": {"eV_against_the_top_on_the_structures_mesh": -0.4, "parting_Hf1–N6_Å": 4.0, "bonded": "Hf to 2 Hf; H to 1 Hf; N to 1 Hf (×2)"}}, "at_the_top": {"bonds_to_the_slab_Å": {"Hf1–Hf(s)": [3.52], "N16–Hf(s)": [2.37], "N40–Hf(s)": [1.95]}, "own_bonds_Å": {"C2–N6": 1.45, "N6–C8": 1.45, "Hf1–N16": 2.31, "C12–N16": 1.48, "N16–C17": 1.48, "Hf1–N25": 2.07, "C21–N25": 1.45, "N25–C26": 1.46, "Hf1–C30": 2.6, "Hf1–C32": 2.61, "C30–C32": 1.42, "Hf1–C34": 2.63, "C32–C34": 1.42, "Hf1–C36": 2.68, "C34–C36": 1.42, "Hf1–C38": 2.64, "C30–C38": 1.42, "C36–C38": 1.41, "Hf1–N40": 1.93}, "bader_charge_e": -1.27, "bader_charges_e": {"Hf1": 2.21, "C2": 0.33, "N6": -1.0, "C8": 0.35, "C12": 0.27, "N16": -1.18, "C17": 0.3, "C21": 0.35, "N25": -1.15, "C26": 0.33, "C30": -0.14, "C32": -0.18, "C34": -0.19, "C36": -0.13, "C38": -0.13, "N40": -1.51}, "work_function_eV": {"clean": 2.87, "with_it": 2.88}, "d_band_centre_of_the_bonded_atoms_when_clean_eV": 1.44, "largest_move_of_a_slab_atom_Å": 0.45, "wavenumbers_cm-1": "49i 35 37 51 60 73 75 81 83 92 98 108 119 127 132 180 191 199 212 219 222 226 236 238 243 260 265 275 287 298 328 349 380 386 440 464 484 514 588 600 672 743 757 765 809 826 851 854 865 881 931 957 990 1009 1013 1016 1041 1049 1053 1060 1065 1070 1084 1107 1118 1126 1130 1141 1152 1193 1219 1227 1241 1346 1352 1362 1380 1382 1385 1407 1409 1411 1415 1419 1424 1427 1430 1434 1437 1441 1445 1448 1453 1460 1461 1465 2710 2780 2817 2828 2837 2840 2851 2859 2884 2913 2929 2939 2971 3005 3007 3008 3011 3014 3020 3074 3131 3145 3175 3362", "structure_Å": "Hf1 0.00 0.00 3.41; C2 -2.02 3.45 3.68; H3 -3.03 3.21 4.06; H4 -1.92 4.56 3.70; H5 -1.94 3.11 2.64; N6 -1.01 2.76 4.47; H7 -0.11 2.81 3.98; C8 -0.94 3.20 5.85; H9 -0.75 4.29 5.97; H10 -0.14 2.65 6.37; H11 -1.89 2.97 6.36; C12 2.78 -0.93 2.69; H13 2.84 0.13 2.42; H14 3.02 -1.02 3.77; H15 3.58 -1.51 2.16; N16 1.45 -1.48 2.37; C17 1.43 -2.86 2.90; H18 1.59 -2.88 4.00; H19 2.26 -3.46 2.46; H20 0.48 -3.35 2.67; C21 1.47 -0.47 6.17; H22 2.51 -0.83 6.24; H23 0.81 -1.35 6.16; H24 1.27 0.09 7.11; N25 1.27 0.36 5.00; C26 2.21 1.47 5.02; H27 2.09 2.09 5.94; H28 3.26 1.11 5.04; H29 2.08 2.11 4.14; C30 -2.41 -0.02 4.37; H31 -2.81 0.95 4.66; C32 -2.51 -0.61 3.09; H33 -3.12 -0.23 2.26; C34 -1.84 -1.86 3.13; H35 -1.80 -2.64 2.35; C36 -1.36 -2.06 4.45; H37 -0.81 -2.93 4.81; C38 -1.70 -0.91 5.21; H39 -1.46 -0.74 6.26; N40 0.38 1.49 2.26; Hf(s) 0.38 1.63 0.31; Hf(s) 1.16 -1.49 0.02"}}, "notes": ["Whatever has over nine atoms other than H is in a wider cell than the rest. Each energy is taken against its own cell's clean slab."], "run_times": ["a search for a fragment's poses with the learned potential PET-MAD (160 atoms): 2,223 s on 16 vCPUs (AMD EPYC).", "a search for a step's saddles with the learned potential PET-MAD, 2 runs (160 atoms): 3,174 to 4,500 s each on 16 vCPUs (AMD EPYC, Intel Xeon).", "rev-vdW-DF2 search for a saddle and its ends in our DFT code, with the learned potential PET-MAD choosing the steps, 3 runs (160 atoms): 1,737 to 4,256 s each on 16 vCPUs (AMD EPYC).", "rev-vdW-DF2 relaxation of a slab in our DFT code (120 atoms): 125 s on 16 vCPUs (AMD EPYC).", "a run of our DFT code that needed more memory, 2 runs (120 to 160 atoms): 276 to 345 s each on 16 vCPUs (AMD EPYC, Intel Xeon).", "rev-vdW-DF2 single point on a slab in our DFT code, with a search for lower electronic states, 2 runs (120 to 160 atoms): 1,102 to 1,580 s each on 32 vCPUs (Intel Xeon).", "r²SCAN+rVV10 single point on a slab in our DFT code, with a search for lower electronic states, 2 runs (120 to 160 atoms): 558 to 994 s each on 16 vCPUs (AMD EPYC, Intel Xeon).", "optB88-vdW single point on a slab in our DFT code, with a search for lower electronic states, 2 runs (120 to 160 atoms): 231 to 323 s each on 16 vCPUs (AMD EPYC, Intel Xeon).", "RPBE single point on a slab in our DFT code, with a search for lower electronic states, 2 runs (120 to 160 atoms): 220 to 226 s each on 16 vCPUs (AMD EPYC, Intel Xeon).", "rev-vdW-DF2 single point on a slab in our DFT code, with a search for lower electronic states (120 atoms): 122 s on 16 vCPUs (AMD EPYC).", "searches for saddles and their ends with a learned potential, and not DFT (160 atoms): 24 s on one shared H100.", "rev-vdW-DF2 force constants of an adsorbate by finite differences in our DFT code, 7 runs (160 atoms): 1,489 to 6,969 s each on 16 vCPUs (AMD EPYC, Intel Xeon)."]}